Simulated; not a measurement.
{"formula": "Ag2SeCl", "space_group": "P2_1/c", "property": "relaxed structure and formation energy", "method": {"name": "r²SCAN", "program": "dft", "known_error": "On compounds other than oxides and halides in our tests, it missed measured formation enthalpies by 0.06 eV per atom and volumes by 1.6% on average. Its competing phases and elements may have used any of our builds. Put on one zero, their energies agreed within 0.13 meV per atom in nine of ten, but about one magnetic run in fifty ended in another state."}, "notes": ["A learned potential took the relaxation's first steps, and DFT finished it. No distortion of lower symmetry was looked for, except any that an order of spins or orbitals brings, so the crystal may be unstable against one.", "The hull is built from a list of measured and predicted phases of these elements, in the same method. Most of those were relaxed by a learned potential and then loosely by DFT, which in a few left the potential's cell as it was.", "In our tests the cohesive energies of 22 transition metals missed by 0.4 eV per atom on average, and a compound carries its elements' errors in proportion.", "A label such as Ag1 counts that element's sites, in the structure's order.", "The formation energy is relative to fcc Ag, trigonal Se and Cl₂ molecules.", "Our list of phases has no other structure of this formula, so none was compared.", "r²SCAN puts Cu's and Ag's filled d levels too high, so such a compound's gap is typically 0.6 to 1.1 eV too narrow, and can close."], "structure": {"cell": {"a": 7.358, "b": 6.768, "c": 7.243, "beta": 97.22}, "sites": [["Ag", "4e", 0.1405, 0.2014, 0.0702], ["Ag", "4e", 0.3467, 0.5851, 0.0985], ["Se", "4e", 0.4139, 0.1219, 0.9013], ["Cl", "4e", 0.1191, 0.6339, 0.7977]], "relaxed_in": "r²SCAN", "before_relaxation": {"source": "a calculated one from the Alexandria database", "space_group": "P2_1/c", "cell": {"a": 7.439, "b": 6.958, "c": 7.203, "beta": 96.2}, "sites": [["Ag", "4e", 0.1475, 0.2078, 0.0756], ["Ag", "4e", 0.3464, 0.5928, 0.0998], ["Se", "4e", 0.4155, 0.1204, 0.8989], ["Cl", "4e", 0.1178, 0.6343, 0.8003]]}}, "values": {"formation_energy_eV_per_atom": -0.365, "energy_above_hull_meV_per_atom": 14, "cohesive_energy_eV_per_atom": 2.76, "band_gap_eV": 0.79, "gap_is_direct": false, "least_direct_gap_eV": 0.93, "density_g_per_cm3": 6.13, "volume_Å3_per_atom": 22.37, "magnetic_order": "none", "dimensions_of_bonding": 3, "is_polar": false, "nearest_neighbours_Å": {"Se–Se": 2.43, "Ag–Cl": 2.5, "Ag–Se": 2.54}, "neighbours": {"Ag1": "3 Cl (1 at 2.50, 1 at 2.82 and 1 at 3.11 Å), 2 Se at 2.54 and 3.16 Å and 1 Ag at 3.00 Å [1 more Cl at 3.52 Å]", "Ag2": "2 Se at 2.60 and 2.65 Å, 2 Cl at 2.60 and 3.02 Å and 2 Ag at 3.00 and 3.04 Å [AgSe₂Cl₂, with angles of 86 to 144°; 1 more Se at 3.51 Å]", "Se": "1 Se at 2.43 Å and 4 Ag (3 at 2.54 to 2.65 and 1 at 3.16 Å)", "Cl": "5 Ag at 2.50 to 3.11 Å"}, "lowest_mixture_of_other_formulas": [{"formula": "AgCl", "space_group": "Fm-3m", "share_of_atoms": 0.417, "formation_energy_eV_per_atom": -0.642, "structure_is_from": "the Materials Project"}, {"formula": "Ag5Se2Cl", "space_group": "Pnma", "share_of_atoms": 0.333, "formation_energy_eV_per_atom": -0.269, "structure_is_by_analogy": true}, {"formula": "AgSe2", "space_group": "Pnnm", "share_of_atoms": 0.25, "formation_energy_eV_per_atom": -0.088, "structure_is_by_analogy": true}], "energy_above_that_mixture_meV_per_atom": 14}, "notes_on_the_results": {"notes": ["Through its 2 Se and 3 Cl, Ag1 shares edges with 4 Ag, and corners with 10 Ag (Ag–Se/Cl–Ag 62 to 178°). Through its 2 Se and 2 Cl, Ag2 shares an edge with 1 Ag, and corners with 12 Ag (Ag–Se/Cl–Ag 62 to 178°).", "The relaxed crystal is itself among the listed phases, one from Alexandria.", "No moments survive from a start with parallel spins.", "The band gap is indirect, from Γ to a point near k = (0, 0.28, 0). At their nearest, the two edges' k-points lie 0.26 Å⁻¹ apart. The least direct gap lies at a point near k = (0, 0.19, 0). Here k is in the reciprocal axes of the conventional cell."]}, "run_times": {"relaxation_and_ground_state": ["The learned potential PET-MAD, first guess at the structure, which DFT may not use (16 atoms): 10 s on 4 vCPUs (AMD EPYC).", "r²SCAN single point (16 atoms, 36 k-points, spin-polarised): 37 s on 4 vCPUs (Intel Xeon).", "r²SCAN single point, 2 runs (16 atoms): 15 s (128 k-points) and 16 s (120 k-points) on 16 vCPUs (Intel Xeon).", "r²SCAN relaxation (16 atoms, 54 k-points, 8 steps): 35 s on 16 vCPUs (Intel Xeon).", "r²SCAN single point with band energies, 4 runs (16 atoms, 72 k-points): from 11 s (bands at 17 k-points) to 30 s (bands at 137 k-points) on 16 vCPUs (Intel Xeon), summing to 71 s.", "Together these used 40 vCPU-minutes."]}}